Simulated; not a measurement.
{"formula": "SrPtH3", "space_group": "C2/c", "property": "orbital make-up of the electronic states", "method": {"name": "r²SCAN, with Löwdin's projections of the states", "program": "our DFT code", "known_error": "In our tests on 61 crystals, our DFT code and VASP agreed within 0.05 eV on a centre and 1 point on a share nine times in ten, but another choice of orbitals often changes a share by 10 to 60% of itself, and typically moves a centre by 0.1 eV, or by 0.3 for an early metal's d and 0.7 for a metal's p."}, "notes": ["Our DFT code projects the states on free atoms' orbitals, made orthogonal by Löwdin's method, and our own script averages over energy, so counts and shares are approximate.", "A shell's centre is the mean energy of the middle 80% of its filled states, over all its element's atoms, and its marks are the means around their 10% and 90% points. Its count includes its share of the bonds, so a formally empty shell has one too.", "Energies are from the valence-band top, and states are counted down to −12 eV. A shell may have gaps between its marks, so its centre is a mean and needn't be a level. Weight in a distant band can pull a mark far out, and the centre too.", "The shares of the highest filled and the lowest empty state are means over any states that are degenerate with them. Those within 0.3 eV can differ, since a flatter band nearby can outweigh that state.", "The rest of the states lies in shells that aren't named, such as most elements' outer s, or in no orbital, as between the atoms. At the lowest empty state it is so large that the named shells are a poor description. Most metals' empty p shells aren't projected on, so their neighbours' counts and shares take in part of that weight.", "The empty d shell of Sr is projected on for the shares, and not for the counts.", "The d shell of Sr is wide enough to take in part of the neighbours' states, so its weight in the filled states can be too high.", "These states are calculated without spin–orbit coupling, which would split Pt 5d.", "The remaining notes are on the crystal's structure and ground state.", "The gap in r²SCAN is typically 20 to 30% too narrow, by our tests."], "structure": {"cell": {"a": 7.914, "b": 10.247, "c": 6.866, "beta": 110.41}, "sites": [["Sr", "4e", 0, 0.0889, 0.25], ["Sr", "4e", 0, 0.6578, 0.25], ["Pt", "8f", 0.1814, 0.3692, 0.3035], ["H", "8f", 0.0948, 0.1217, 0.634], ["H", "8f", 0.1718, 0.2584, 0.123], ["H", "8f", 0.1802, 0.4734, 0.4841]], "relaxed_in": "r²SCAN", "starting_structure": "a calculated one from the Open Quantum Materials Database"}, "values": {"filled_shells": {"Pt 5d": {"electrons_per_atom": 9.1, "centre_eV": -2.2, "lower_mark_eV": -5.2, "upper_mark_eV": -0.8}, "H 1s": {"electrons_per_atom": 1.4, "centre_eV": -3.94, "lower_mark_eV": -6.5, "upper_mark_eV": -0.7}}, "shares_within_0.3_eV_of_the_valence_band_top_percent": {"Pt 5d": 38, "H 1s": 32, "Sr 4d": 16, "the rest": 14}, "shares_within_0.3_eV_of_the_conduction_band_bottom_percent": {"Sr 4d": 54, "Pt 5d": 11, "H 1s": 5, "the rest": 30}, "shares_of_the_highest_filled_state_percent": {"H 1s": 41, "Pt 5d": 33, "Sr 4d": 13, "the rest": 13}, "shares_of_the_lowest_empty_state_percent": {"Sr 4d": 54, "Pt 5d": 4, "H 1s": 1, "the rest": 41}}, "ground_state": {"method": "r²SCAN", "program": "our DFT code", "energy_above_hull_meV_per_atom": 12, "magnetic_order": "none"}, "run_times": {"this_property": ["Our DFT code, r²SCAN single point with density of states, 2 runs (20 atoms, 4×4×4 k-mesh, 9×9×9 k-mesh for the density of states): 36 to 48 s each on 16 vCPUs (Intel Xeon).", "Of these, the runs added for the analysis of the shells (methods run: r²SCAN) used 13 vCPU-minutes.", "Of these, the runs added for the analysis of the band edges (methods run: r²SCAN) used 9.6 vCPU-minutes.", "A calculation may also rest on runs that weren't added for it."]}}